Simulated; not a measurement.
{"formula": "MgAgAuAl", "space_group": "F-43m", "property": "Bader charges", "method": {"name": "r²SCAN, with Bader's analysis of the density", "program": "our DFT code", "known_error": "In our tests on over 100 crystals, our DFT code's and VASP's mean charges of an element differed by 0.01 e in the median, and by about 0.3 e at most, in perchlorates, where our DFT code's match a calculation with all the electrons."}, "notes": ["A Bader charge is not an oxidation state: in a salt it's usually smaller, and in an alloy it also counts how the atoms share the space.", "Our own script averages the atoms' charges, and gives any maximum of the density on a bond between two like atoms of a non-metal or metalloid to those atoms.", "Electrons between the atoms, as in an electride, count as an atom's unless the density has a maximum there.", "The values leave out spin–orbit coupling."], "structure": {"cell": {"a": 6.435}, "sites": [["Mg", "4a", 0, 0, 0], ["Ag", "4c", 0.25, 0.25, 0.25], ["Au", "4d", 0.75, 0.75, 0.75], ["Al", "4b", 0.5, 0.5, 0.5]], "relaxed_in": "r²SCAN", "starting_structure": "a calculated one from the Alexandria database"}, "values": {"mean_charges_e": {"Mg": 1.63, "Ag": -0.85, "Au": -2.04, "Al": 1.26}, "mean_basin_volumes_Å3": {"Mg": 5.5, "Ag": 21.8, "Au": 28.8, "Al": 10.5}}, "ground_state": {"method": "r²SCAN", "program": "our DFT code", "energy_above_hull_meV_per_atom": 49, "magnetic_order": "none"}, "run_times": {"this_property": ["Our DFT code, r²SCAN single point with Bader charges (4 atoms, 15×15×15 k-mesh): 13 s on 4 vCPUs (AMD EPYC)."]}}